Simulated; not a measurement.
{"property": "capture of carriers at a defect's level", "host": "monoclinic HfO₂", "formula": "HfO2", "space_group": "P2_1/c", "defect": "C on a site of O", "symbol": "C_O", "level": "(0/-1)", "lies_on": "site 1 of O's 2 kinds (4 Hf at a mean 2.20 Å in the crystal)", "series": ["Capture at the levels of C_O in monoclinic HfO₂", "Capture at the (0/-1) level of C_O in monoclinic HfO₂, alone and with a neighbouring defect", "Capture at the (0/-1) level of defects on a site of O in monoclinic HfO₂", "Capture at the (0/-1) level of C on an anion's site, in several hosts"], "method": "Every value is calculated by DFT, and not measured, in our plane-wave PAW DFT code. Each is under its method's name: the screened hybrid HSE06; DD-r²SCAN, which is r²SCAN with a share of 1/ε∞ = 0.22 of unscreened exact exchange; the middle-range hybrid HISS; or plain r²SCAN, whose gap is too narrow. The cell has 144 sites, on r²SCAN's lattice, with one mean-value k-point and smooth cutoffs centred on 510 eV (HSE06 and HISS) and 540 eV (DD-r²SCAN and r²SCAN). Each charge's start came from a search of many sites, shapes and spins in r²SCAN and HSE06, on an earlier build. HSE06 relaxed those starts. To find two states that a downhill path joins, one charge's structure is then given the other charge and relaxed. Each method relaxed both states at those spins, and followed each along the line through the minima, with closed shells kept unpolarised. Lower electronic states were searched for at both minima's structures, and not at the other points. The points take a looser SCF tolerance than the default, which moved a test's energy by under 0.2 meV. Where the carrier leaves its orbital on the defect, the difference of the two curves is extended as a straight line. Levels have Kumagai and Oba's correction (Phys. Rev. B 89, 195205), and count from that method's own band edges. The ions beyond the cell are added, as a second vibration that a point charge displaces, to the relaxation energies, Huang–Rhys factors, light, barriers and cross-sections. Cross-sections follow Alkauskas, Yan and Van de Walle (Phys. Rev. B 90, 075202), on each method's anharmonic curves. All take HSE06's electron–phonon coupling with the bands within 26 meV of the edge, uncorrected for the cell's charge, and a point charge's Sommerfeld factor at HSE06's harmonic mean mass. That analysis is by our own code. There is no spin–orbit coupling, dispersion term, vibrational entropy or narrowing of the gap by vibrations.", "lab_check": {"result": "This kind missed most of the marks that were set before it was compared with measurements. Only its levels passed. The figures are HSE06's, mostly for Si, Ge and GaN, and no gate oxide or silicon nitride was checked.", "levels": "Passed in HSE06 and DD-r²SCAN, and missed in the other two. 55 of 57 were found, and missed by 0.13 eV on average (10% of the gap), and by up to 0.67. DD-r²SCAN's missed by 0.13, HISS's by 0.18 and r²SCAN's by 0.28. Differences within a host missed by 0.14 eV, which is 90% of their mean size, though those over 0.2 eV had the right sign in 93% of pairs. The only three in oxides (Ga₂O₃ and ZnO) were all about 0.4 eV too shallow (34 to 71% of their depth). HSE06's gaps of GaN and AlN are 8% too narrow, and the other hybrids' 5 to 16% too wide. Oxides' gaps may be further off.", "relaxation_energies": "Missed. 20 were too large by 0.17 eV on average (53% of the measured mean), as an offset and not a factor, and the other hybrids' were larger still. In GaN about 0.07 eV of that comes from how the measured ones are defined. Changes within a host were good to 28%, and those over 0.1 eV had the right sign in 96% of pairs. Ten phonon energies were 37% too low, largely as they leave out the ions beyond the cell.", "light": "Missed. All 16 energies were too low, by 0.45 eV on average (17%; DD-r²SCAN's missed by 12% and HISS's by 11%) and by up to 1.3 in ZnO, though changes over 0.2 eV within a host all had the right sign. Ten widths in GaN were within 11% on average, but their order was unreliable.", "cross_sections": "Missed badly. 30 of 44 got a value. The 16 that release under three times their relaxation energy were off by a median factor of 10, and by up to 10⁵. The other 14 were off by a median factor of about 6,000, and by up to 10¹⁰ or more, nearly all too low, as were all 7 at attractive centres.", "barriers": "Missed. The cross-sections' own had a value for only 11, which missed by 0.02 eV on average, or as much as their size. Of the 16 classical barriers on the curves, 8 were under 0.1 eV, and the rest were 0.12 to 2.3 eV. So a high barrier or a small cross-section here doesn't show that the real capture is slow."}, "known_error": "A random sample, of 69 levels of 25 defects, was repeated in HSE06 in a cell about twice as large, at one k-point. In gaps over 2 eV the levels moved by 0.3% of the gap on average, the relaxation energies by 1.5% of their mean and the barriers by 5% of theirs. In narrower gaps those were 1.3%, 7% and 27%, the last mostly in a few cases. Cross-sections typically moved under twofold, but at worst by over 10⁵ (in Ge). By the later, fuller set of those repeats, about one in nine distances between the minima, and one in seven Huang–Rhys factors, moved by 10% or more. Searching 26 crossings in all coordinates changed their barriers by about 20% of their mean, and lowered 5 by over 0.1 eV. In a small cell, VASP's HSE06 repeated 172 sums of the two relaxation energies to 0.3% of their mean in the wider gaps, and to 0.5% in the narrower. In one more it ended in another electronic state, and was 55% higher. A barrier that rests on an extended curve is rough. Searching 61 defects again, with three times the random moves, found a lower state at 7 of their 183 stable charges (4%).", "definitions": "Q is the mass-weighted distance along the straight line from the higher charge's minimum (x = 0) to the lower's (x = 1). A charge's relaxation energy is its energy at the other's structure above its own minimum. Its phonon energy is from the cell's curvature along Q about that minimum, and its Huang–Rhys factor counts the phonons in its relaxation. A barrier on the curves is the least classical energy at which the two states meet, with the carrier at its band's edge. Tunnelling or a crossing off the line can make a real activation energy far lower, and a repulsive centre's field adds to it. Marcus's is (released − λ)²/4λ, for the mean relaxation energy λ, where the two are within twofold. A capture is inverted if it releases more than the final charge's relaxation energy. Light's energies are vertical ones, between the level and that band's edge. They're given where they lie in the gap and both charges keep the carrier on the defect, and don't show that it glows. A width is at half height, for a Gaussian. It takes one vibration along the line for all those in the cell, and so is narrower than they would give wherever soft and stiff ones both take part. A cross-section is for direct capture by many phonons alone, into one final structure, and is the coefficient over √(3kT/m), with the density-of-states mass. It leaves out capture through excited or hydrogen-like states, other vibrations, Auger capture and light, so a real one can be far larger. The carrier is taken to be in its band, though many oxides trap holes by themselves. A host's atom between the sites, with an empty site beside it, has sometimes just swung aside by about 1 Å, with its bonds whole. A small v is a vacancy.", "notes_with_values_in_HSE06_unless_they_name_another_method": ["In this host HSE06 traps a hole with no defect, about 0.11 eV from its band's edge. So a defect binds one only by as much as its level is deeper than that.", "Some of these results are doubtful; see the notes after them."], "band_gap_eV": {"HSE06": 5.72, "DD-r²SCAN": 6.58, "HISS": 6.58, "r²SCAN": 4.59}, "level_above_valence_band_eV": {"HSE06": 2.88, "DD-r²SCAN": 3.14, "HISS": 3.4, "r²SCAN": 1.91}, "distance_between_the_minima_u½Å": {"HSE06": 6.87, "DD-r²SCAN": 6.73, "HISS": 6.66, "r²SCAN": 6.74}, "longest_move_of_an_atom_Å": {"HSE06": 0.72, "DD-r²SCAN": 0.7, "HISS": 0.68, "r²SCAN": 0.69}, "part_of_each_relaxation_energy_from_ions_beyond_the_cell_eV": 0.28, "states": [{"charge": 0, "net_spin_μB": 0, "structure_in_HSE06": "One C lies 0.38 Å from a 4-fold site of O, with 1 O at 1.58 Å and 4 Hf at 2.11 to 2.28 Å. Of the host's other atoms, these have drawn together: Hf–O from 3.57 to 2.89 Å. Of the host's other atoms, these have drawn apart: Hf–O from 2.05 to 2.68 Å.", "relaxation_energy_eV": {"HSE06": 1.98, "DD-r²SCAN": 2.01, "HISS": 2.06, "r²SCAN": 1.66}, "phonon_energy_meV": {"HSE06": 38, "DD-r²SCAN": 38, "HISS": 40, "r²SCAN": 34}, "Huang_Rhys_factor": {"HSE06": 48.0, "DD-r²SCAN": 49.0, "HISS": 48.0, "r²SCAN": 43.0}}, {"charge": -1, "net_spin_μB": 1, "structure_in_HSE06": "One C lies on a 4-fold site of O, with 4 Hf at 2.14 to 2.27 Å and 4 O at 2.66 to 2.69 Å.", "relaxation_is_a_rough_one_from_an_extended_curve_in": "HSE06, DD-r²SCAN, HISS and r²SCAN", "relaxation_energy_eV": {"HSE06": 3.47, "DD-r²SCAN": 3.65, "HISS": 3.74, "r²SCAN": 3.33}, "phonon_energy_meV": {"HSE06": 31, "DD-r²SCAN": 31, "HISS": 31, "r²SCAN": 31}, "Huang_Rhys_factor": {"HSE06": 110.0, "DD-r²SCAN": 110.0, "HISS": 110.0, "r²SCAN": 100.0}}], "electron_capture": {"reaction": "C_O(0) + e⁻ → C_O(-1)", "centre": "neutral", "energy_released_eV": {"HSE06": 2.84, "DD-r²SCAN": 3.44, "HISS": 3.18, "r²SCAN": 2.68}, "barrier_rests_on_an_extended_curve_in": "HSE06, DD-r²SCAN, HISS and r²SCAN", "barrier_on_the_curves_eV": {"HSE06": 0.05, "DD-r²SCAN": 0.0, "HISS": 0.03, "r²SCAN": 0.05}, "Marcus's_barrier_eV": {"HSE06": 0.0, "DD-r²SCAN": 0.03, "HISS": 0.01}, "absorbed_light_that_frees_the_carrier_eV": {"HSE06": 4.82, "DD-r²SCAN": 5.45, "HISS": 5.23, "r²SCAN": 4.34}, "no_cross_section": "No usable electron–phonon coupling was obtained."}, "hole_capture": {"reaction": "C_O(-1) + h⁺ → C_O(0)", "centre": "attractive", "energy_released_eV": {"HSE06": 2.88, "DD-r²SCAN": 3.14, "HISS": 3.4, "r²SCAN": 1.91}, "barrier_rests_on_an_extended_curve_in": "r²SCAN", "barrier_on_the_curves_eV": {"HSE06": "not found, as the level stops moving", "DD-r²SCAN": "not found, as the level stops moving", "HISS": "not found, as the level stops moving", "r²SCAN": 0.01}, "Marcus's_barrier_eV": {"HSE06": 0.0, "DD-r²SCAN": 0.01, "HISS": 0.02}, "emitted_light_eV": {"HSE06": 0.9, "DD-r²SCAN": 1.13, "HISS": 1.34, "r²SCAN": 0.25}, "no_cross_section": "No usable electron–phonon coupling was obtained."}, "agreement_between_methods": {"the_level_lies": {"in the gap's upper half": "HSE06 and HISS", "in the gap's lower half": "DD-r²SCAN and r²SCAN"}, "the_electron's_capture_is": {"not inverted": "HSE06, DD-r²SCAN, HISS and r²SCAN"}, "the_hole's_capture_is": {"inverted": "HSE06, DD-r²SCAN, HISS and r²SCAN"}, "range_of_λ_among_the_hybrids_as_percent_of_its_mean": 6}, "atoms_in_HSE06": {"orbital_that_takes_the_carrier": "By Löwdin's projections at x = 0.5 and one k-point, which can make like atoms differ, it has 48% on C1 (mostly p), 17% on O1 (mostly p) and 10% on Hf4 (mostly d), and 1% on the half of the atoms that is furthest from the defect.", "bonds_and_near_distances_that_change_most_Å_from_0_to_-1": ["C1–O1 1.575 → 2.667", "Hf3–O1 2.886 → 3.639", "Hf5–O1 2.683 → 2.022", "Hf2–O6 2.100 → 2.272", "Hf4–C1 2.280 → 2.143", "Hf1–O5 2.071 → 2.175"], "columns": "atom | place at x = 0, in Å from the defect's middle | move to x = 1, in Å | moments at x = 0 and 1, in μB | Bader charges likewise", "nearest_atoms": ["C1 | 0.00 0.00 0.00 | 0.42 0.06 0.13 | 0.00 0.53 | -1.18 -1.61", "O1 | -1.33 -0.45 -0.71 | -0.71 0.07 -0.09 | 0.00 0.01 | -1.18 -1.35", "Hf1 | -1.23 -1.13 1.29 | 0.02 0.09 -0.22 | 0.00 0.06 | 2.62 2.65", "Hf2 | -0.69 1.28 -1.65 | -0.09 -0.20 0.16 | 0.00 0.14 | 2.67 2.68", "Hf3 | 1.34 -1.48 -1.09 | 0.08 0.00 -0.01 | 0.00 0.03 | 2.71 2.68", "Hf4 | 0.91 1.50 1.46 | 0.09 0.08 0.06 | 0.00 0.04 | 2.70 2.64", "O2 | -0.12 2.71 -0.17 | -0.03 -0.07 0.05 | 0.00 0.02 | -1.41 -1.40", "O3 | 0.82 0.00 -2.61 | -0.04 -0.02 0.07 | 0.00 0.03 | -1.41 -1.40", "O4 | -0.14 -2.74 -0.06 | 0.00 0.06 -0.05 | 0.00 0.01 | -1.40 -1.41", "O5 | -0.54 -2.59 2.58 | -0.03 0.05 -0.08 | 0.00 0.00 | -1.41 -1.41", "O6 | 0.36 2.69 -2.79 | -0.05 -0.05 0.07 | 0.00 0.00 | -1.41 -1.41", "Hf5 | -3.75 -1.56 -1.08 | 0.05 0.05 0.00 | 0.00 0.00 | 2.75 2.76"]}, "curves_in_HSE06": {"columns": "x | Q in u½Å | the cell's energy in eV above its own minimum, of C_O(0) | of C_O(-1). Brackets mark a point that the curve leaves out, as one charge's electrons are changing their state there or before it, and a dash one that wasn't obtained.", "points": ["-0.41 | -2.85 | 2.673 | –", "-0.33 | -2.29 | 1.458 | –", "-0.24 | -1.65 | 0.634 | –", "-0.17 | -1.16 | 0.275 | (3.242)", "0.00 | 0.00 | 0.000 | (2.891)", "0.17 | 1.15 | 0.157 | 2.213", "0.33 | 2.29 | 0.493 | 1.393", "0.50 | 3.44 | 0.883 | 0.751", "0.67 | 4.58 | 1.270 | 0.326", "0.83 | 5.73 | (1.556) | 0.101", "1.00 | 6.87 | (1.697) | 0.000", "1.22 | 8.41 | (2.204) | 0.380", "1.28 | 8.79 | (2.441) | 0.605", "1.41 | 9.70 | (3.269) | 1.415", "1.54 | 10.60 | (4.488) | 2.624"]}, "host_crystal": {"primitive_cell_Å": ["5.1136 0.0000 -0.0068", "0.0000 5.1816 0.0000", "-0.8647 0.0000 5.2237"], "supercell_matrix": [[-1, 2, -1], [1, 2, 1], [2, -1, -1]], "nearest_image_Å": 12.4, "means_over_directions_in_r²SCAN": {"optical_permittivity": 4.55, "static_permittivity": 17.6, "mean_longitudinal_optical_phonon_meV": 83}, "masses_of_one_band_and_valley_in_HSE06": {"electron": {"density_of_states": 1.6, "harmonic_mean": 1.3}, "hole": {"density_of_states": 3.1, "harmonic_mean": 2.7}}}, "notes_on_the_results": {"notes_with_values_in_HSE06_unless_they_name_another_method": ["C_O(0) is never the lowest charge (a negative U), by at least 0.11 eV: +1 and -2 are equal at 2.99 eV from the valence band's edge, though their lowest states and its own aren't all on one kind of site.", "In r²SCAN the search's lowest C_O(0) had a net spin of 2 μB, but that method's values here are at HSE06's spin.", "At the other charge's structure C_O(0) has a lower electronic state than the one whose values are given: by 0.72 eV in HSE06 (net spin 2 μB), 0.95 eV in DD-r²SCAN (net spin 2 μB), 0.89 eV in HISS (net spin 2 μB) and 0.69 eV in r²SCAN (net spin 2 μB).", "C_O(-1) is never the lowest charge (a negative U), by at least 0.00 eV: +1 and -2 are equal at 2.99 eV from the valence band's edge, though their lowest states and its own aren't all on one kind of site.", "In HSE06, DD-r²SCAN and HISS the level stops moving along the line before it reaches the valence band. An excited state, which an extended curve may follow, or other motions could still take it there, so this doesn't show that holes are captured slowly.", "In HSE06, HISS and r²SCAN the carrier changes its orbital on the defect between the minima. The curves keep to one orbital, so barriers beyond that change are less sure.", "In HSE06, DD-r²SCAN, HISS and r²SCAN an atom moves by over 0.6 Å, so one straight vibration describes the change only roughly."]}, "run_times": ["HSE06 relaxation and search for lower electronic states in our DFT code, 3 runs (144 atoms): 31 to 65 s each on one H100.", "HSE06 in our DFT code: both charges' relaxations, the points of both curves, and the searches for lower electronic states (144 atoms): 328 s on one H100.", "HSE06 relaxation of the perfect supercell, and band edges in the primitive cell, in our DFT code (144 atoms): 19 s on one H200.", "HSE06 electron–phonon couplings with the band edges in our DFT code (144 atoms): 191 s on one H100.", "DD-r²SCAN in our DFT code: both charges' relaxations, the points of both curves, and the searches for lower electronic states (144 atoms): 401 s on one H100.", "DD-r²SCAN relaxation of the perfect supercell, and band edges in the primitive cell, in our DFT code (144 atoms): 17 s on one H200.", "HISS in our DFT code: both charges' relaxations, the points of both curves, and the searches for lower electronic states (144 atoms): 388 s on one H100.", "HISS relaxation of the perfect supercell, and band edges in the primitive cell, in our DFT code (144 atoms): 49 s on one H200.", "r²SCAN in our DFT code: both charges' relaxations, the points of both curves, and the searches for lower electronic states (144 atoms): 1,798 s on 32 vCPUs (AMD EPYC 9755).", "r²SCAN relaxation of the perfect supercell, and band edges in the primitive cell, in our DFT code (144 atoms): 20 s on 32 vCPUs (AMD EPYC)."]}